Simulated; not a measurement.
{"material": "amorphous Al₄₉Si₃₈B₁₃ oxide", "family": "silicate glasses and oxynitrides", "design": {"base": "Al", "second": "Si", "second_percent": 38, "third": "B", "third_percent": 13, "fourth": null, "fourth_percent": 0, "nitrogen": 0}, "nominal_atomic_percent": {"Al": 18.22, "B": 4.83, "O": 62.83, "Si": 14.13}, "method": "One cell of this glass, which learned potentials quenched from the melt and DFT then relaxed. One cell's values scatter about the glass's. Springs kept the hot anions from pairing. So fast a quench leaves more disorder than a real glass has, and the composition may really crystallise or unmix. VASP then calculated the cells in r²SCAN+rVV10 at one k-point, without spin. A cell counts as relaxed if no force is over 0.15 eV/Å. A learned potential proposes how the ions follow a strain or a field, and directions in which it slides are pinned. That can leave one cell's modulus a fifth too high. The moduli are Voigt's averages, an upper bound. Neighbours are counted within 1.32 times the cation's usual distance to its three nearest anions, and their means are over the cations. The mean bond length averages each kind of bond's median. The formation energy is from the elements' crystals and molecules, whose runs had their own cutoff and k-meshes, with no correction. The electrons' responses are plain r²SCAN's. The spectrum is of independent electrons on a finer mesh, with the empty bands raised by HSE06's shift. Tauc's line is fitted where α is 30,000 to 200,000 per cm, and no gap is given where it ends well below the cells' lowest transitions. The index is at 633 nm, from ε∞ in a finite field, with that spectrum's dispersion.", "check_against_measurements": {"summary": "Against measurements on dense films and bulk glasses of oxides and oxynitrides, this method's mean error, and its root-mean-square error in a change, were: density 1% low and 5% (45 cases); Young's modulus 18% low and 21% (29 cases); index 1% high and 3% (34 cases); dielectric constant κ 3% low and 37% (76 cases); Tauc gap 13% low and 23% (31 cases, and 1 with no value). Over amorphous materials of all sorts, they were 1% high and 2% for 50 bond lengths, and 1% high and 13% for 53 coordination numbers. No formation energy or thermal conductivity was compared.", "properties": {"density": {"bar": "met", "least_change_taken_as_resolved": "12%"}, "Young's modulus": {"bar": "missed, with an error in a change of 21% (23% among films), against a bar of 11% and 64% for predicting no change", "least_change_taken_as_resolved": "26%"}, "refractive index": {"bar": "missed, with an error in a change of 4.1% among films, against a bar of 3.5% and 19% for predicting no change", "least_change_taken_as_resolved": "7%"}, "dielectric constant κ": {"bar": "missed, with an error in a change of 37% (45% among films), against a bar of 15% and 90% for predicting no change", "least_change_taken_as_resolved": "57%"}, "Tauc gap": {"bar": "missed, with an error in a change of 23%, against a bar of 9% and 39% for predicting no change", "least_change_taken_as_resolved": "26%"}, "mean bond length": {"bar": "missed, with an error in a change of 2.7% among films, against a bar of 2% and 22% for predicting no change", "least_change_taken_as_resolved": "4%"}, "mean coordination number": {"bar": "missed, with an error in a change of 13% (15% among films), against a bar of 10% and 69% for predicting no change", "least_change_taken_as_resolved": "17%"}}}, "atoms_in_the_cell": {"Al": 19, "B": 5, "O": 64, "Si": 14}, "density_g_per_cm3": 2.494, "youngs_modulus_gpa": 74.853, "mean_coordination": 4.053, "mean_bond_length_angstrom": 1.681, "formation_energy_ev_per_atom": -2.986, "bulk_modulus_gpa": 56.179, "shear_modulus_gpa": 29.287, "failures": [], "structure_from_the_learned_potential": {"cubic_cell_side_angstrom": 10.996, "positions_angstrom": {"Al": [[10.072, 10.115, 10.701], [5.291, 0.87, 2.098], [10.633, 4.08, 7.446], [5.393, 5.123, 5.649], [5.922, 7.195, 7.556], [4.038, 4.631, 7.972], [3.76, 2.028, 6.536], [6.667, 2.752, 6.477], [3.216, 4.186, 0.087], [6.468, 8.081, 4.535], [0.939, 0.112, 8.851], [1.46, 6.593, 1.069], [0.052, 4.864, 10.521], [9.76, 1.554, 3.625], [4.721, 6.085, 2.336], [5.199, 9.358, 9.205], [0.471, 6.635, 7.82], [4.364, 3.506, 3.101], [7.464, 2.598, 2.479]], "B": [[3.718, 10.795, 0.056], [8.298, 0.647, 1.299], [2.04, 9.182, 10.757], [8.696, 6.752, 3.447], [2.847, 2.23, 9.106]], "O": [[7.394, 1.22, 6.143], [2.206, 2.117, 5.819], [4.675, 0.549, 6.575], [4.87, 5.079, 3.878], [2.73, 9.955, 0.628], [0.102, 10.427, 7.528], [8.993, 5.618, 4.174], [8.426, 7.537, 10.814], [7.444, 4.154, 1.773], [5.479, 5.462, 7.559], [10.803, 5.284, 8.807], [6.697, 9.365, 10.002], [10.773, 6.439, 0.257], [8.7, 9.862, 6.661], [5.928, 6.962, 5.759], [6.99, 0.984, 1.598], [8.582, 2.939, 3.94], [8.034, 7.788, 3.989], [10.545, 3.285, 10.876], [5.701, 2.378, 3.01], [9.004, 0.164, 4.357], [4.564, 7.659, 9.098], [5.155, 7.913, 3.271], [10.652, 0.709, 10.018], [1.677, 5.019, 0.318], [4.822, 10.535, 3.063], [2.733, 2.721, 10.331], [2.061, 7.124, 8.27], [9.111, 1.573, 1.968], [9.072, 6.79, 2.157], [4.038, 10.444, 9.768], [9.275, 9.327, 9.17], [8.662, 10.687, 0.502], [6.787, 3.14, 8.141], [8.363, 2.217, 9.941], [0.775, 5.312, 6.613], [9.54, 3.916, 6.155], [5.516, 9.187, 7.465], [3.642, 2.918, 8.147], [2.26, 1.143, 8.585], [7.09, 4.292, 5.539], [10.404, 7.855, 7.304], [2.602, 8.939, 3.341], [7.445, 7.48, 8.332], [4.289, 0.797, 0.715], [6.621, 9.897, 5.226], [10.472, 8.869, 0.843], [5.916, 3.556, 10.664], [4.08, 4.372, 1.581], [1.625, 4.247, 4.397], [2.102, 6.8, 4.833], [7.815, 4.839, 10.205], [3.352, 5.11, 6.364], [5.003, 3.175, 5.97], [1.105, 9.634, 9.897], [5.89, 6.11, 0.992], [4.201, 9.266, 5.254], [2.37, 7.718, 10.768], [10.548, 2.606, 8.335], [3.021, 6.653, 2.215], [0.398, 1.94, 3.872], [0.71, 7.205, 2.544], [3.05, 2.409, 3.356], [3.517, 5.355, 9.579]], "Si": [[3.134, 6.981, 9.422], [2.055, 7.424, 3.348], [8.604, 4.272, 4.926], [7.878, 8.385, 9.573], [1.782, 2.587, 4.333], [9.992, 2.234, 9.812], [4.158, 9.227, 3.619], [5.201, 10.117, 6.175], [9.925, 9.354, 7.571], [8.038, 10.866, 5.583], [9.657, 7.493, 0.856], [7.231, 3.375, 9.632], [6.735, 4.822, 0.504], [1.988, 5.332, 5.51]]}}, "structure_relaxed_by_dft": {"cubic_cell_side_angstrom": 10.971, "positions_angstrom": {"Al": [[10.088, 10.074, 10.667], [5.284, 0.877, 2.086], [10.628, 4.059, 7.43], [5.383, 5.12, 5.64], [5.919, 7.182, 7.533], [4.041, 4.624, 7.966], [3.742, 2.03, 6.519], [6.641, 2.744, 6.447], [3.206, 4.172, 0.1], [6.454, 8.065, 4.518], [0.92, 0.128, 8.812], [1.443, 6.57, 1.087], [0.05, 4.846, 10.51], [9.742, 1.549, 3.612], [4.709, 6.075, 2.332], [5.183, 9.346, 9.183], [0.471, 6.612, 7.794], [4.372, 3.498, 3.105], [7.464, 2.587, 2.465]], "B": [[3.689, 10.782, 0.066], [8.275, 0.626, 1.277], [2.001, 9.163, 10.74], [8.692, 6.736, 3.463], [2.845, 2.22, 9.086]], "O": [[7.374, 1.217, 6.123], [2.177, 2.15, 5.822], [4.655, 0.551, 6.556], [4.867, 5.073, 3.873], [2.69, 9.943, 0.627], [0.095, 10.412, 7.488], [9.004, 5.6, 4.183], [8.401, 7.538, 10.802], [7.451, 4.143, 1.755], [5.48, 5.454, 7.554], [10.796, 5.262, 8.792], [6.689, 9.374, 9.965], [10.74, 6.414, 0.266], [8.66, 9.829, 6.647], [5.905, 6.953, 5.742], [6.965, 0.976, 1.55], [8.566, 2.928, 3.932], [8.032, 7.769, 4.018], [10.5, 3.276, 10.874], [5.714, 2.376, 3.004], [8.981, 0.155, 4.335], [4.55, 7.65, 9.099], [5.139, 7.89, 3.258], [10.626, 0.708, 9.995], [1.669, 5.0, 0.33], [4.834, 10.51, 3.049], [2.721, 2.717, 10.309], [2.057, 7.109, 8.25], [9.077, 1.561, 1.964], [9.035, 6.77, 2.16], [4.019, 10.42, 9.756], [9.268, 9.303, 9.141], [8.67, 10.637, 0.497], [6.75, 3.123, 8.111], [8.336, 2.206, 9.907], [0.784, 5.285, 6.595], [9.529, 3.883, 6.152], [5.49, 9.153, 7.442], [3.636, 2.916, 8.126], [2.264, 1.127, 8.565], [7.077, 4.287, 5.529], [10.38, 7.827, 7.266], [2.588, 8.935, 3.311], [7.441, 7.466, 8.309], [4.247, 0.814, 0.731], [6.596, 9.872, 5.207], [10.477, 8.836, 0.851], [5.899, 3.541, 10.642], [4.074, 4.362, 1.589], [1.653, 4.258, 4.358], [2.11, 6.805, 4.841], [7.791, 4.834, 10.16], [3.36, 5.105, 6.359], [4.985, 3.17, 5.937], [1.066, 9.622, 9.875], [5.88, 6.101, 0.989], [4.171, 9.247, 5.234], [2.338, 7.7, 10.752], [10.556, 2.59, 8.325], [3.006, 6.64, 2.215], [0.402, 1.955, 3.837], [0.69, 7.177, 2.565], [3.071, 2.384, 3.364], [3.51, 5.344, 9.574]], "Si": [[3.121, 6.969, 9.413], [2.043, 7.417, 3.351], [8.596, 4.256, 4.925], [7.865, 8.379, 9.55], [1.786, 2.593, 4.314], [9.967, 2.226, 9.796], [4.144, 9.211, 3.597], [5.174, 10.091, 6.157], [9.901, 9.328, 7.541], [8.01, 10.834, 5.562], [9.633, 7.472, 0.869], [7.204, 3.364, 9.598], [6.725, 4.813, 0.497], [2.002, 5.327, 5.496]]}}, "run_times": ["melt and quench on the learned potential PET-MAD-S 1.6 (with VASP's single points, to correct its pressure), 6 runs (97 to 102 atoms): 4,833 to 13,224 s each on 4 vCPUs (AMD EPYC).", "r²SCAN+rVV10 relaxation in VASP, 6 runs (97 to 102 atoms): 155 to 646 s each on 16 vCPUs (AMD EPYC, Intel Xeon).", "r²SCAN response to a field in VASP, 4 runs (97 to 102 atoms): 628 to 1,038 s each on 16 vCPUs (AMD EPYC, Intel Xeon).", "r²SCAN+rVV10 force constants in VASP, 4 runs (97 to 102 atoms): 348 to 468 s each on 16 vCPUs (AMD EPYC, Intel Xeon).", "r²SCAN+rVV10 elastic constants in VASP, 6 runs (97 to 102 atoms): 495 to 931 s each on 16 vCPUs (AMD EPYC, Intel Xeon).", "HSE06 levels in VASP, 4 runs (97 to 102 atoms): 88 to 192 s each on 16 vCPUs (AMD EPYC, Intel Xeon).", "r²SCAN optical spectrum in VASP, 4 runs (97 to 102 atoms): 390 to 813 s each on 16 vCPUs (AMD EPYC).", "r²SCAN response to a field in VASP (again, by damped steps, as the Born charges had missed their sum rule) (102 atoms): 2,308 s on 16 vCPUs (AMD EPYC)."]}